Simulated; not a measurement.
{"molecule": "Pt(NH2)(acac)", "what": "How (acetylacetonato)(amido)platinum ionises, takes up an electron and breaks into ions, in the gas", "formula": "C5H9NO2Pt", "ligands": {"NH2": "amido", "acac": "acetylacetonato"}, "about": "Each species is calculated as one molecule in vacuum, in its lowest form found. Molecules are chosen to fill series, and some have never been made.", "series": ["The ions of M(NH2)(acac), in the gas", "The ions of Pt(acac)X, in the gas", "Ions by the loss of NH2 from M(NH2)(acac), in the gas", "Ions by the loss of X from Pt(acac)X, in the gas", "Ions by the loss of acac from M(NH2)(acac), in the gas", "Ions by the loss of acac from Pt(acac)X, in the gas"], "method": {"program": "PySCF 2.15.1, with density fitting. Our own code converges most of its orbitals, by direct minimisation, moves the atoms, and does some of its sums in a faster order.", "structures": "Relaxed in ωB97X-D3(BJ) and def2-TZVP (def2-SVP on C and H past 12 atoms), with core potentials beyond Kr, and with diffuse s and p functions for an anion. Differences of its forces gave the harmonic vibrations. Hirshfeld's charges and spins rest on spherical, spin-restricted Hartree–Fock atoms in their ground configurations, with fractional fillings.", "search": "A neutral's shapes, conformers and spins were searched with the learned potential OrbMol-v2, and then with DFT. Each ion was relaxed in its likely spins, first in def2-SVP, from the neutral's structure, from forms that the potential proposed and, with up to 8 atoms, from stretched and bent ones. It's the lowest form that any start reached, even if its bonds changed. Other isomers weren't searched for, and may lie lower.", "energies": "Differences of single points on those structures, with all electrons and scalar relativity (X2C), in x2c-TZVPPall with diffuse s, p and d functions (on H, x2c-TZVPall with a diffuse s). Each electronic state is the lowest found in ωB97X-D3(BJ), and the other methods start from it. Open shells are unrestricted, and so is a singlet where that was found to lower it. The main method is ωB97M-V, whose VV10 term is added after convergence, and B2GP-PLYP is a double hybrid. Each species has the spin that is lowest in ωB97M-V, unless all three other functionals put another lower. PBE0, and r²SCAN more so, tend to spread a hole or an extra electron too widely, which makes such ions too stable. An anion counts only if it holds its electron, in ωB97M-V and at its own structure, since the energy of one that doesn't depends on the basis.", "shared_terms": "Every method's value includes the same spin–orbit shift, from two-component X2C with Boettger's screening, in a split-valence basis, with 30% exact and 70% non-collinear Slater exchange, whose spin part is scaled where a transition metal's spin would otherwise change. In tests that scaling itself lowered a state by up to 0.14 eV (2% of an ionisation energy), and which states had it isn't recorded. The shift can also miss much of a degenerate level's lowering, which matters most in small radicals of heavy metals. Adiabatic values and thresholds are for 0 K, with the same unscaled zero-point energies. Vertical ones have none. An affinity is positive where the anion lies below the neutral.", "neutrals_whose_search_was_refined_in_PBE0-D3(BJ)_in_dft": ["Pt(NH2)(acac)", "Pt(acac)", "NH2", "acac"]}, "checks_against_measurements": ["On 24 measured vertical ionisation energies of transition metals' compounds (d⁰ and d¹⁰ halides and oxides, metallocenes and two carbonyls), ωB97M-V is off by a mean of 0.22 eV (2.3%), which passes the limit of 5% that was set beforehand, as do its trends. It had no case like this one, so this counts as unchecked.", "On 23 measured adiabatic ionisation energies of transition metals' compounds (small oxides, carbonyls, Cp compounds and three monofluorides), ωB97M-V is off by a mean of 0.22 eV (2.9%), which passes the limit of 5% that was set beforehand, as do its trends. It had no case like this one, so this counts as unchecked.", "On 36 measured adiabatic electron affinities of transition metals' compounds (mostly oxides and carbonyls, with only two halides), ωB97M-V is off by a mean of 0.20 eV (9.8%), which passes the limit of 12% that was set beforehand, as do its trends. It had no case like this one, so this counts as unchecked.", "On 14 measured vertical detachment energies (two thirds of them of metal halides' closed-shell anions), ωB97M-V is off by a mean of 0.13 eV (2.7%), but that is too few to judge. It gave no value for 1 more. Its mean signed error is -2.0%, and its largest is 0.22 eV. Its differences between related molecules are 17% off, and 5 of the 5 that are clearly not zero have the right sign. The other methods' mean errors are PBE0-D3(BJ) 11.1% on 14, r²SCAN-D4 15.0% on 14, B2GP-PLYP-D3(BJ) 5.4% on 14, CCSD(T) 1.2% on 14.", "On 16 measured thresholds of dissociative ionisation (of halomethanes, three hydrides and three carbonyls), ωB97M-V is off by a mean of 0.25 eV (2.1%), which passes the limit of 3% that was set beforehand, as do its trends. It had no case like this one, so this counts as unchecked.", "Vertical affinities and the other thresholds have no check of their own."], "check_of_the_search": "120 of these molecules, of up to 25 atoms, were drawn at random and calculated again from other starts, with twice the search. Of 63 main-group ones, 59 kept their ionisation energies and adiabatic affinity within 0.05 eV (about 0.5% of an ionisation energy), and in 1 a value changed by over 0.2 eV or only one search found the ion. Of 57 with a transition metal, 54 kept their ionisation energies and adiabatic affinity within 0.05 eV (about 0.5% of an ionisation energy), and in none a value changed by over 0.2 eV or only one search found the ion.", "check_in_a_second_code": "Psi4 1.11 repeated ωB97M-V's single points for 56 small molecules drawn at random, from its own first guess and with no search for the electronic state. Of 99 adiabatic ionisation energies and affinities, 88 agree within 0.02 eV (about 0.2% of an ionisation energy, or 1% of an affinity), and 9 differ by over 0.1 eV. In 8 of those Psi4's total energies are the higher, as they would be if it stopped in a higher state. The median difference is 0.3 meV. ", "doubts": ["Some of these results are doubtful; see the notes after them."], "ionisation": {"vertical_ionisation_energy": {"eV": {"ωB97M-V": 7.89, "PBE0-D3(BJ)": 7.74, "r²SCAN-D4": 7.66, "B2GP-PLYP-D3(BJ)": 7.99}, "agreement": "They agree on its sign, and span 0.33 eV (4% of ωB97M-V's).", "of_which_eV": {"spin–orbit": -0.12}}, "adiabatic_ionisation_energy": {"eV": {"ωB97M-V": 7.55, "PBE0-D3(BJ)": 7.4, "r²SCAN-D4": 7.35, "B2GP-PLYP-D3(BJ)": 7.61}, "agreement": "They agree on its sign, and span 0.26 eV (3% of ωB97M-V's).", "of_which_eV": {"zero-point": -0.01, "spin–orbit": 0.03}}, "the_ion's_relaxation_from_the_neutral's_structure_in_ωB97M-V_eV": -0.48, "the_orbital_that_is_emptied_in_ωB97M-V": {"percent_on": {"Pt 5d": 56, "Pt 6s": 22, "N 2p": 11, "O 2p": 4}, "rms_radius_Å": 1.4, "without_that_electron_it_is_a": "doublet"}}, "attachment": {"vertical_electron_affinity": {"eV": {"ωB97M-V": 0.27, "PBE0-D3(BJ)": 0.29, "r²SCAN-D4": 0.28, "B2GP-PLYP-D3(BJ)": 0.35}, "agreement": "They agree on its sign, and span 0.08 eV (30% of ωB97M-V's).", "of_which_eV": {"spin–orbit": -0.08}}, "adiabatic_electron_affinity": {"eV": {"ωB97M-V": 1.11, "PBE0-D3(BJ)": 0.96, "r²SCAN-D4": 0.92, "B2GP-PLYP-D3(BJ)": 1.01}, "agreement": "They agree on its sign, and span 0.19 eV (17% of ωB97M-V's).", "of_which_eV": {"zero-point": 0.11, "spin–orbit": -0.07}}, "anion's_vertical_detachment_energy": {"eV": {"ωB97M-V": 2.01, "PBE0-D3(BJ)": 1.94, "r²SCAN-D4": 1.88, "B2GP-PLYP-D3(BJ)": 2.08}, "agreement": "They agree on its sign, and span 0.20 eV (10% of ωB97M-V's).", "of_which_eV": {"spin–orbit": -0.15}}, "the_ion's_relaxation_from_the_neutral's_structure_in_ωB97M-V_eV": -0.72, "the_extra_electron's_orbital_in_the_relaxed_anion_in_ωB97M-V": {"percent_on": {"Pt 5d": 49, "Pt 6s": 19, "N 2p": 16, "O 2p": 10}, "rms_radius_Å": 1.7, "without_that_electron_it_is_a": "singlet"}}, "breaking": {"a_threshold_is": "The least energy that an electron has to bring, for two parts at rest in their lowest forms. An ion can appear later than that, since no barrier or rate of breaking is calculated, and attachment happens only at the molecule's resonances, which aren't calculated either. A negative threshold means that the step gives out energy. To break a bond into neutrals or an ion pair, an electron usually has to excite the molecule first, which can take several eV more than the energy given. Only the breaks that are listed were calculated, and another, such as one within a ligand or the loss of H2 or HX, may need less.", "breaks": [{"parts": [{"species": "Pt(acac)", "name": "(acetylacetonato)platinum", "spins": {"Pt(acac)": "doublet", "Pt(acac)⁺": "singlet", "Pt(acac)⁻": "triplet"}, "in_ωB97M-V_eV": {"adiabatic ionisation energy": 7.06, "adiabatic electron affinity": 1.09}}, {"species": "NH2", "name": "amino radical", "spins": {"NH2": "doublet", "NH2⁺": "triplet", "NH2⁻": "singlet"}, "in_ωB97M-V_eV": {"adiabatic ionisation energy": 11.11, "adiabatic electron affinity": 0.67}}], "thresholds": [{"bond dissociation energy at 0 K": "Pt(NH2)(acac) → Pt(acac) + NH2", "eV": {"ωB97M-V": 3.5, "PBE0-D3(BJ)": 3.6, "r²SCAN-D4": 3.76, "B2GP-PLYP-D3(BJ)": 3.67}, "agreement": "They agree on its sign, and span 0.26 eV (7% of ωB97M-V's).", "of_which_eV": {"zero-point": -0.23, "spin–orbit": 0.12}}, {"dissociative ionisation": "e⁻ + Pt(NH2)(acac) → Pt(acac)⁺ + NH2 + 2 e⁻", "eV": {"ωB97M-V": 10.56, "PBE0-D3(BJ)": 10.54, "r²SCAN-D4": 10.58, "B2GP-PLYP-D3(BJ)": 10.66}, "agreement": "They agree on its sign, and span 0.12 eV (1% of ωB97M-V's).", "of_which_eV": {"zero-point": -0.2, "spin–orbit": 0.02}, "dissociation_energy_of_Pt(NH2)(acac)⁺_into_these_in_ωB97M-V_eV": 3.01}, {"dissociative ionisation": "e⁻ + Pt(NH2)(acac) → Pt(acac) + NH2⁺ + 2 e⁻", "eV": {"ωB97M-V": 14.61, "PBE0-D3(BJ)": 14.7, "r²SCAN-D4": 14.84, "B2GP-PLYP-D3(BJ)": 14.75}, "agreement": "They agree on its sign, and span 0.23 eV (2% of ωB97M-V's).", "of_which_eV": {"zero-point": -0.29, "spin–orbit": 0.12}, "dissociation_energy_of_Pt(NH2)(acac)⁺_into_these_in_ωB97M-V_eV": 7.06}, {"dissociative attachment": "e⁻ + Pt(NH2)(acac) → Pt(acac)⁻ + NH2", "eV": {"ωB97M-V": 2.41, "PBE0-D3(BJ)": 2.45, "r²SCAN-D4": 2.43, "B2GP-PLYP-D3(BJ)": 2.49}, "agreement": "They agree on its sign, and span 0.08 eV (3% of ωB97M-V's).", "of_which_eV": {"zero-point": -0.27, "spin–orbit": 0.07}, "dissociation_energy_of_Pt(NH2)(acac)⁻_into_these_in_ωB97M-V_eV": 3.52}, {"dissociative attachment": "e⁻ + Pt(NH2)(acac) → Pt(acac) + NH2⁻", "eV": {"ωB97M-V": 2.83, "PBE0-D3(BJ)": 3.06, "r²SCAN-D4": 3.23, "B2GP-PLYP-D3(BJ)": 3.02}, "agreement": "They agree on its sign, and span 0.40 eV (14% of ωB97M-V's).", "of_which_eV": {"zero-point": -0.24, "spin–orbit": 0.12}, "dissociation_energy_of_Pt(NH2)(acac)⁻_into_these_in_ωB97M-V_eV": 3.94}, {"ion pair": "e⁻ + Pt(NH2)(acac) → Pt(acac)⁺ + NH2⁻ + e⁻", "eV": {"ωB97M-V": 9.89, "PBE0-D3(BJ)": 10.0, "r²SCAN-D4": 10.05, "B2GP-PLYP-D3(BJ)": 10.01}, "agreement": "They agree on its sign, and span 0.16 eV (2% of ωB97M-V's).", "of_which_eV": {"zero-point": -0.21, "spin–orbit": 0.02}}]}, {"parts": [{"species": "Pt(NH2)", "name": "amidoplatinum", "spins": {"Pt(NH2)": "doublet", "Pt(NH2)⁺": "triplet", "Pt(NH2)⁻": "singlet"}, "in_ωB97M-V_eV": {"adiabatic ionisation energy": 8.27, "adiabatic electron affinity": 1.35}}, {"species": "acac", "name": "the neutral radical of the acetylacetonato ligand", "spins": {"acac": "doublet", "acac⁺": "singlet", "acac⁻": "singlet"}, "in_ωB97M-V_eV": {"adiabatic ionisation energy, to acac⁺ (rearranged)": 8.28, "adiabatic electron affinity": 2.71}, "notes": ["acac⁺ has 1 new O–C contact at a bonding distance (1.54 Å).", "In the search's def2-SVP, the lowest form with the neutral's bonds is a triplet 1.3 eV higher, which may not be a minimum."]}], "thresholds": [{"bond dissociation energy at 0 K": "Pt(NH2)(acac) → Pt(NH2) + acac", "eV": {"ωB97M-V": 3.5, "PBE0-D3(BJ)": 3.53, "r²SCAN-D4": 3.69, "B2GP-PLYP-D3(BJ)": 3.67}, "agreement": "They agree on its sign, and span 0.19 eV (5% of ωB97M-V's).", "of_which_eV": {"zero-point": -0.19, "spin–orbit": 0.07}}, {"dissociative ionisation": "e⁻ + Pt(NH2)(acac) → Pt(NH2)⁺ + acac + 2 e⁻", "eV": {"ωB97M-V": 11.77, "PBE0-D3(BJ)": 11.91, "r²SCAN-D4": 12.28, "B2GP-PLYP-D3(BJ)": 12.23}, "agreement": "They agree on its sign, and span 0.51 eV (4% of ωB97M-V's).", "of_which_eV": {"zero-point": -0.18, "spin–orbit": 0.03}, "dissociation_energy_of_Pt(NH2)(acac)⁺_into_these_in_ωB97M-V_eV": 4.22}, {"dissociative ionisation": "e⁻ + Pt(NH2)(acac) → Pt(NH2) + acac⁺ (rearranged) + 2 e⁻", "eV": {"ωB97M-V": 11.79, "PBE0-D3(BJ)": 11.9, "r²SCAN-D4": 12.11, "B2GP-PLYP-D3(BJ)": 11.99}, "agreement": "They agree on its sign, and span 0.32 eV (3% of ωB97M-V's).", "of_which_eV": {"zero-point": -0.17, "spin–orbit": 0.07}, "dissociation_energy_of_Pt(NH2)(acac)⁺_into_these_in_ωB97M-V_eV": 4.24}, {"dissociative attachment": "e⁻ + Pt(NH2)(acac) → Pt(NH2)⁻ + acac", "eV": {"ωB97M-V": 2.15, "PBE0-D3(BJ)": 2.16, "r²SCAN-D4": 2.29, "B2GP-PLYP-D3(BJ)": 2.14}, "agreement": "They agree on its sign, and span 0.15 eV (7% of ωB97M-V's).", "of_which_eV": {"zero-point": -0.18, "spin–orbit": 0.12}, "dissociation_energy_of_Pt(NH2)(acac)⁻_into_these_in_ωB97M-V_eV": 3.26}, {"dissociative attachment": "e⁻ + Pt(NH2)(acac) → Pt(NH2) + acac⁻", "eV": {"ωB97M-V": 0.79, "PBE0-D3(BJ)": 0.84, "r²SCAN-D4": 0.98, "B2GP-PLYP-D3(BJ)": 0.86}, "agreement": "They agree on its sign, and span 0.19 eV (24% of ωB97M-V's).", "of_which_eV": {"zero-point": -0.18, "spin–orbit": 0.07}, "dissociation_energy_of_Pt(NH2)(acac)⁻_into_these_in_ωB97M-V_eV": 1.9}, {"ion pair": "e⁻ + Pt(NH2)(acac) → Pt(NH2)⁺ + acac⁻ + e⁻", "eV": {"ωB97M-V": 9.06, "PBE0-D3(BJ)": 9.22, "r²SCAN-D4": 9.57, "B2GP-PLYP-D3(BJ)": 9.42}, "agreement": "They agree on its sign, and span 0.51 eV (6% of ωB97M-V's).", "of_which_eV": {"zero-point": -0.17, "spin–orbit": 0.03}}]}], "notes": ["In ωB97M-V the lowest dissociative ionisation here is e⁻ + Pt(NH2)(acac) → Pt(acac)⁺ + NH2 + 2 e⁻, at 10.56 eV. It's the lowest in the other methods too.", "In ωB97M-V the lowest dissociative attachment here is e⁻ + Pt(NH2)(acac) → Pt(NH2) + acac⁻, at 0.79 eV. It's the lowest in the other methods too."]}, "structures": [{"species": "Pt(NH2)(acac)", "spin": "singlet", "in_ωB97X-D3(BJ)": {"parts": [{"part": "Pt", "count": 1, "Hirshfeld_charge_e": 0.25}, {"part": "NH2", "count": 1, "distances_Å": {"Pt–N": 1.867}, "Hirshfeld_charge_e": -0.09}, {"part": "acac", "count": 1, "distances_Å": {"Pt–O": [2.008, 2.009]}, "Hirshfeld_charge_e": -0.16}], "angles_degrees": {"N–Pt–O": [136, 137], "O–Pt–O": [87]}, "zero_point_energy_eV": 3.827, "atoms_Å": "Pt 0.000 0.000 0.000; N -1.184 1.174 -0.840; H -2.153 1.308 -0.576; H -0.949 1.773 -1.622; C 2.897 -0.351 3.173; C 2.058 -0.806 2.007; O 1.294 0.097 1.533; C 2.156 -2.120 1.534; C 1.401 -2.597 0.456; C 1.550 -4.025 -0.005; O 0.555 -1.919 -0.213; H 3.543 -1.152 3.557; H 3.517 0.503 2.859; H 2.234 0.004 3.977; H 2.850 -2.800 2.026; H 0.575 -4.530 0.069; H 1.844 -4.032 -1.066; H 2.293 -4.575 0.585"}}, {"species": "Pt(NH2)(acac)⁺", "spin": "doublet", "⟨S²⟩_in_ωB97M-V": 0.76, "spins_relaxed": ["doublet", "quartet"], "starts_relaxed": {"by the learned potential": 30, "by DFT": 3}, "in_ωB97X-D3(BJ)": {"parts": [{"part": "Pt", "count": 1, "Hirshfeld_charge_e": 0.61, "Hirshfeld_spin": 0.32}, {"part": "NH2", "count": 1, "distances_Å": {"Pt–N": 1.903}, "Hirshfeld_charge_e": 0.18, "Hirshfeld_spin": 0.64}, {"part": "acac", "count": 1, "distances_Å": {"Pt–O": [1.929, 1.949]}, "Hirshfeld_charge_e": 0.21, "Hirshfeld_spin": 0.04}], "angles_degrees": {"N–Pt–O": [87, 177], "O–Pt–O": [97]}, "zero_point_energy_eV": 3.815, "atoms_Å": "Pt 0.000 0.000 0.000; N 1.166 1.475 0.291; H 1.916 1.517 0.977; H 1.086 2.330 -0.256; C -2.833 -2.957 -1.063; C -2.095 -1.657 -1.071; O -1.139 -1.567 -0.215; C -2.441 -0.628 -1.968; C -1.831 0.617 -2.081; C -2.301 1.627 -3.085; O -0.827 1.066 -1.379; H -3.198 -3.159 -0.044; H -2.129 -3.764 -1.323; H -3.671 -2.961 -1.769; H -3.272 -0.825 -2.645; H -3.142 1.245 -3.675; H -2.607 2.545 -2.560; H -1.468 1.887 -3.756"}}, {"species": "Pt(NH2)(acac)⁻", "spin": "doublet", "⟨S²⟩_in_ωB97M-V": 0.75, "spins_relaxed": ["doublet", "quartet"], "starts_relaxed": {"by the learned potential": 26, "by DFT": 3}, "in_ωB97X-D3(BJ)": {"parts": [{"part": "Pt", "count": 1, "Hirshfeld_charge_e": -0.02, "Hirshfeld_spin": 0.78}, {"part": "NH2", "count": 1, "distances_Å": {"Pt–N": 1.966}, "Hirshfeld_charge_e": -0.37, "Hirshfeld_spin": 0.13}, {"part": "acac", "count": 1, "distances_Å": {"Pt–O": [2.122, 2.372]}, "Hirshfeld_charge_e": -0.61, "Hirshfeld_spin": 0.09}], "angles_degrees": {"N–Pt–O": [115, 164], "O–Pt–O": [81]}, "zero_point_energy_eV": 3.717, "atoms_Å": "Pt 0.000 0.000 0.000; N -1.038 1.595 -0.494; H -1.692 1.931 0.205; H -0.498 2.394 -0.809; C 3.062 -0.101 3.530; C 2.218 -0.559 2.341; O 1.453 0.297 1.852; C 2.375 -1.902 1.902; C 1.681 -2.490 0.825; C 1.977 -3.949 0.497; O 0.825 -1.954 0.074; H 3.716 -0.892 3.926; H 3.678 0.758 3.218; H 2.390 0.250 4.329; H 3.089 -2.530 2.441; H 1.041 -4.527 0.564; H 2.331 -4.018 -0.544; H 2.727 -4.395 1.167"}}], "notes_on_the_results": {"doubts": ["In the reference determinant of B2GP-PLYP-D3(BJ), Pt(NH2)(acac)⁺ at the neutral's structure is a mixture of spins (⟨S²⟩ is 0.90, against 0.75 for a pure doublet), which makes B2GP-PLYP-D3(BJ) less sure."]}, "run_times": ["ωB97X-D3(BJ) relaxations of a neutral species, with its vibrations, and its single points in four functionals and with spin–orbit coupling, and its ions at that structure, its Hartree–Fock orbitals and its dipole in small fields, in PySCF, 3 runs (14 to 18 atoms): 653 to 1,988 s each on 8 vCPUs (AMD EPYC).", "search over the ions' shapes, conformers and spins, with the learned potential OrbMol-v2, 5 runs (3 to 18 atoms): 13 to 151 s each on 4 vCPUs (AMD EPYC).", "ωB97X-D3(BJ) relaxations of a cation, with its vibrations, and its single points in four functionals and with spin–orbit coupling, in PySCF, 3 runs (14 to 18 atoms): 431 to 2,458 s each on 8 vCPUs (AMD EPYC).", "ωB97X-D3(BJ) relaxations of an anion, with its vibrations, and its single points in four functionals and with spin–orbit coupling, in PySCF, 3 runs (14 to 18 atoms): 517 to 3,280 s each on 8 vCPUs (AMD EPYC, Intel Xeon).", "ωB97X-D3(BJ) relaxations of a neutral species, with its vibrations, and its single points in four functionals and with spin–orbit coupling, and its ions at that structure, its Hartree–Fock orbitals and its dipole in small fields, in PySCF, 2 runs (3 to 4 atoms): 36 to 389 s each on 4 vCPUs (AMD EPYC).", "ωB97X-D3(BJ) relaxations of a cation, with its vibrations, and its single points in four functionals and with spin–orbit coupling, in PySCF, 2 runs (3 to 4 atoms): 22 to 193 s each on 4 vCPUs (AMD EPYC).", "ωB97X-D3(BJ) relaxations of an anion, with its vibrations, and its single points in four functionals and with spin–orbit coupling, in PySCF, 2 runs (3 to 4 atoms): 26 to 206 s each on 4 vCPUs (AMD EPYC).", "search over shapes, conformers and spins, with the learned potential OrbMol-v2 (4 atoms): 14 s on 4 vCPUs (AMD EPYC).", "a repeat of two charges' ωB97M-V single points, for the orbital between them, in PySCF (18 atoms): 386 s on 8 vCPUs (AMD EPYC)."]}